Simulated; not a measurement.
{"formula": "BiMg2VO6", "space_group": "Cmcm", "property": "band gap under pressure", "method": {"name": "r²SCAN, from cells of slightly less and more volume with the shape and atoms relaxed, at 0 K", "program": "dft", "known_error": "In our tests of r²SCAN on nine mostly stiff crystals without moments, the gap's dE/d ln V was on average 1.0 eV from the measured one and its dE/dP 7 meV per GPa, though a soft crystal's error per GPa can be many times that."}, "notes": ["The slopes leave out spin–orbit coupling, which can change them.", "The remaining notes are on the crystal's structure and ground state.", "With spin–orbit coupling a gap in r²SCAN is usually too narrow, so it needn't be nearer the real one than the gap without."], "caution": "Some of these results are doubtful; see the notes after them.", "structure": {"cell": {"a": 7.909, "b": 12.312, "c": 5.448}, "sites": [["Bi", "4c", 0, 0.0921, 0.25], ["Mg", "8g", 0.1918, 0.4114, 0.25], ["V", "4c", 0, 0.6981, 0.25], ["O", "8e", 0.1693, 0, 0], ["O", "8f", 0, 0.3838, 0.0084], ["O", "8g", 0.1744, 0.7761, 0.25]], "relaxed_in": "r²SCAN", "starting_structure": "a calculated one from the Materials Project"}, "values": {"gap_slope_with_pressure_meV_per_GPa": -4.2, "gap_slope_with_log_volume_eV": 0.35, "least_direct_gap_slope_with_log_volume_eV": 0.29, "hydrostatic_bulk_modulus_GPa": 82.9}, "ground_state": {"method": "r²SCAN", "program": "dft", "energy_above_hull_meV_per_atom": 6, "band_gap_eV": 3.73, "band_gap_with_spin_orbit_eV": 3.42, "magnetic_order": "none"}, "notes_on_the_results": {"notes": ["With 2% less and more volume (steps of 0.02 in ln V), and the shape and atoms relaxed, the pressure changes by +1.74 and −1.58 GPa, which is a bulk modulus of 82.9 GPa. Each 1% of volume changes a by 0.25%, b by 0.54% and c by 0.21%.", "The r²SCAN gap changes by −8 meV when squeezed and by +6 meV when stretched, so dE/d ln V is 0.35 eV and dE/dP is −4.2 meV per GPa.", "The least direct gap changes by −7 meV when squeezed and by +5 meV when stretched, so its dE/d ln V is 0.29 eV and its dE/dP is −3.5 meV per GPa.", "Its elastic constants didn't settle whether the structure is mechanically stable, and these results are for it with its symmetry kept.", "A slope of under 1 eV in the volume is within the method's error, so even its sign is unsure.", "The remaining notes are on the crystal's structure and ground state.", "Without spin–orbit coupling, a wide gap in r²SCAN of an oxide of Bi is typically within about 10% of the measured edge of absorption."]}, "run_times": {"this_property": ["r²SCAN relaxation in a fixed cell, 6 runs (20 atoms, 175 k-points): from 14 s (2 steps) to 21 s (5 steps) on 16 vCPUs, summing to 1.7 min.", "r²SCAN single point with band energies, 3 runs (20 atoms, bands at 43 k-points): from 8 s to 10 s (both of those: 48 k-points) on 16 vCPUs (AMD EPYC), summing to 27 s.", "Together these used 34 vCPU-minutes."]}}